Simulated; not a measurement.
{"property": "hyperfine couplings of a paramagnetic defect, as ESR and ENDOR would see them", "host": "monoclinic ZrO₂", "formula": "ZrO2", "defect": "vanadium (V, which isn't a vacancy) on a site of Zr", "symbol": "V_Zr", "charge": -2, "spin_S": "3/2", "method": "Every coupling is calculated by DFT, and not measured, in the plane-wave PAW program VASP 6.6.1 (a patched build), with the tensors as in Szász, Hornos, Marsman and Gali (Phys. Rev. B 88, 075202). Each is under its method's name: the screened hybrid HSE06; DD-PBE0, an unscreened hybrid with a share of 1/ε∞ = 0.206 of exact exchange (with ε∞ from r²SCAN in our DFT code); the meta-GGA r²SCAN; or the GGA PBEsol. With less exact exchange a trapped carrier tends to spread further. The cell has 144 sites, on r²SCAN's lattice from our DFT code, with the Γ point alone, a cutoff of 400 eV and the PAW files O, V_pv and Zr_sv_GW. The starting structure and the spin came from an earlier search over sites, shapes and spins, in r²SCAN and HSE06 in our DFT code. HSE06 relaxed it at that spin, aiming at forces under 0.05 eV/Å. Each method was then made self-consistent at that one structure and spin, from HSE06's orbitals. The contact term includes VASP's perturbative term for the core's polarisation at O and V, which VASP finds with a GGA's potential in every method. It leaves out the frozen core's polarisation at Zr. No zero-field splitting is given, since this method can't give one for spins on heavier atoms or on separate anions. The calculation is scalar-relativistic, with no spin–orbit coupling, and so has no g shift and no orbital term. It has no vibrations either. Nuclear spins, moments and abundances are from EasySpin's table, after Stone (IAEA INDC(NDS)-0658 and 0650). For V the quadrupole moment is from Stone's later table (INDC(NDS)-0833).", "lab_check": "For transition-metal guests' own nuclei, the method missed its check against 28 measured couplings: HSE06's median error in a coupling's size was 39%, with 8 within 30%. DD-PBE0's was 39%, r²SCAN's 51% and PBEsol's 48%. Even the 16 d³ and d⁵ ions of V to Fe, which have little orbital moment, were all too small in size in HSE06, by 30 to 57%. The 5 d⁷ and d⁸ ions of Co, Ni and Cu, whose orbital term is left out, were all too large, by 15 to 216%. For nuclei other than transition-metal guests' own, the method passed its check against 73 measured couplings of 45 centres: HSE06's median error in a coupling's size was 7%, with 65 within 30%. DD-PBE0's was 7%, r²SCAN's 10% and PBEsol's 19%. HSE06's median error in 16 measured quadrupole couplings' sizes was 8%, and 58 of 71 centres had the point group of their source's model. Signs weren't checked, and many of the measured values were read from abstracts or from others' tables. Another 8 measured centres have no finished calculation.", "known_error": "In tests in HSE06 on a few centres, the largest coupling of the atom with the most spin changed by up to 7% in a cell twice as large (5 centres, in SiC, AlN, Si₃N₄ and HfO₂), by up to 3% with a higher cutoff and finer grids (9 centres), and by under 1% when relaxed further (10). In the first two of those tests, weaker couplings changed by up to 11% and 6%. All of those were at the Γ point. For five more centres in smaller cells of InGaZnO₄, In₂O₃ and ZnO, three of them at a mean-value point, the higher cutoff and finer grids changed none by over 4%. In narrower gaps the spin reaches further, and the errors are larger: for Se⁺ in Si, in PBEsol, 512 sites on a mesh changed the nearest Si's coupling by about 20%, and a weaker one by over a factor of two. Each PAW file was tested on a few small radicals or free ions, against all-electron X2C in PySCF in the same functional, with the coupling's operator by our own code. Each isotope below has VASP's error in a for the worst test with s-like spin, and for the worst with pure p or d spin, whose a comes from polarisation alone, where there was such a test. Those errors are percentages of the all-electron HSE06 value, and a positive one lies on the side away from zero. With p or d spin, much of r²SCAN's and PBEsol's difference from HSE06 in a is this error in the core's treatment, so b and the atoms' spins compare the functionals more fairly. The field gradients weren't tested in that way. Quadrupole couplings of B, Zn, Ga, Ge and In may be somewhat off. Searching 47 defects again, with three times the random moves, found a state that was over 0.1 eV lower at 5 of their 154 stable charges (3%), all in oxides.", "definitions": "Couplings are for H = S·A·I, with the state's whole spin S, and include the sign of the isotope's magnetic moment. The isotropic part a is the contact term. The axial part b is half of the dipolar principal value of largest size, so an axial tensor has a + 2b along its axis and a − b across it. At g = 2, 28.0 MHz splits a line by 1 mT. Vzz is the electric field gradient's principal value of largest size, and η is |Vxx − Vyy|/|Vzz|. In the methods other than HSE06, b and Vzz are from the principal values whose axes lie nearest to HSE06's. An atom's spin is the net spin, in electrons, of all the space that is nearer to it than to any other atom, so a vacancy's is shared among its neighbours. The parts by angular momentum are those within its PAW sphere, which misses much of a diffuse orbital and can take in some of a neighbour's. Places are in Å from the defect's middle. They and the axes are in the Cartesian frame of the primitive cell below. A small v is a vacancy.", "notes": ["Spin lies in the d shell of V. Except in high-spin d⁵ and octahedral d³, the missing orbital term can change its couplings by up to a factor of three, or even their sign.", "A small a of Zr is rough, and wasn't used in finding the point group. The couplings were calculated with VASP's fine grid doubled. "], "structure_in_HSE06": {"in_words": "One V lies on a 7-fold site of Zr, with 6 O at 2.05 to 2.30 Å.", "atoms_as_element_x_y_z_spin": ["V 0.00 0.00 0.00 2.69", "O -1.75 1.06 -0.13 0.04", "O -0.74 -0.79 -1.79 0.03", "O -1.11 -1.61 0.94 0.03", "O 1.20 1.52 -1.06 0.03", "O 1.70 -1.24 -0.83 0.03", "O 0.77 1.40 1.66 0.03", "O 1.34 -1.27 1.99 0.03"]}, "spin_on_all_atoms_by_element": {"HSE06": {"O": 0.24, "V": 2.69, "Zr": 0.07}, "DD-PBE0": {"O": 0.25, "V": 2.67, "Zr": 0.08}, "r²SCAN": {"O": 0.26, "V": 2.61, "Zr": 0.13}, "PBEsol": {"O": 0.3, "V": 2.49, "Zr": 0.21}}, "isotopes": {"⁵¹V": {"I": "7/2", "γ/2π_MHz/T": 11.213, "Q_barn": -0.052, "natural_abundance_percent": 99.75, "tests_on_radicals": {"with pure d spin": {"all_electron_a_in_HSE06_MHz": -278, "VASP's_error_percent": {"HSE06": 1, "PBEsol": 5}}}}, "¹⁷O": {"I": "5/2", "γ/2π_MHz/T": -5.774, "Q_barn": -0.0256, "natural_abundance_percent": 0.038, "tests_on_radicals": {"with s-like spin": {"all_electron_a_in_HSE06_MHz": -275, "VASP's_error_percent": {"HSE06": 3, "r²SCAN": 15, "PBEsol": 6}}, "with pure p spin": {"all_electron_a_in_HSE06_MHz": -58.8, "VASP's_error_percent": {"HSE06": 5, "r²SCAN": 69, "PBEsol": 19}}, "VASP's_error_in_b_in_HSE06_percent": 2}}, "⁹¹Zr": {"I": "5/2", "γ/2π_MHz/T": -3.975, "Q_barn": -0.176, "natural_abundance_percent": 11.22, "tests_on_radicals": {"with pure d spin": {"all_electron_a_in_HSE06_MHz": 241, "VASP's_error_percent": {"HSE06": 16, "r²SCAN": 58}}, "with s-like spin": {"all_electron_a_in_HSE06_MHz": -255, "VASP's_error_percent": {"HSE06": -12, "r²SCAN": -9, "PBEsol": -10}}, "VASP's_error_in_b_in_HSE06_percent": 0}}}, "about_the_shells": "No symmetry was imposed on the runs. The approximate point group has those of the crystal's operations that keep the nearby atoms within 0.07 Å (0.2 Å in a flexible network, if its bonds match), and the main spins and their couplings within 15%, in HSE06 or on a mesh if one was run. Spins and tensors are averaged over it, since the supercell and its k-point often have less symmetry than the defect. Where they split like nuclei by more than that, the group found is too low. A shell is the nuclei of one element that lie about as far from the defect's middle and whose principal values match within about 5% of the largest, by symmetry or by chance. Its values are their mean, and its place, neighbours and axis are those of one of them. Only the defect's own atoms, those with the most spin and the most strongly coupled are given, and none that lies nearly as close to the defect's image in the next cell. The values are for one frozen structure, whose spin can be gathered on fewer atoms than ESR finds. A real centre that hops or tunnels between like distortions shows their average, and one on another of the host's sites may differ.", "approximate_point_group": "C1", "shells": [{"nucleus": "⁵¹V", "count": 1, "role": "the defect's own and the one with the most spin in HSE06", "place_Å": "0.00 0.00 0.00", "neighbours": "6 O at 2.05 to 2.30 Å", "spin_on_each_atom": {"HSE06": 2.689, "DD-PBE0": 2.671, "r²SCAN": 2.612, "PBEsol": 2.49}, "spin_in_its_sphere_in_HSE06": {"s": 0.013, "p": 0.014, "d": 2.599}, "isotropic_a_MHz": {"HSE06": -145, "DD-PBE0": -142}, "core's_part_of_a_in_HSE06_MHz": -226, "axial_b_MHz": {"HSE06": 5.15, "DD-PBE0": 5.21, "r²SCAN": 4.17, "PBEsol": 5.08}, "principal_values_in_HSE06_MHz": [-154, -147, -135], "axis_of_b_in_HSE06": "0.34 -0.48 0.81", "quadrupole_coupling_eQVzz/h_MHz": {"HSE06": 1.34, "DD-PBE0": 1.34, "r²SCAN": 1.19, "PBEsol": 1.17}, "η_in_HSE06": 0.6}, {"nucleus": "¹⁷O", "count": 1, "place_Å": "1.34 -1.27 1.99", "from_the_nearest_atom_with_the_most_spin_Å": 2.71, "neighbours": "3 Zr at 2.08 to 2.15 Å", "spin_on_each_atom": {"HSE06": 0.027, "DD-PBE0": 0.028, "r²SCAN": 0.028, "PBEsol": 0.031}, "spin_in_its_sphere_in_HSE06": {"s": 0.002, "p": 0.01}, "isotropic_a_MHz": {"HSE06": -6.86, "DD-PBE0": -7.0, "r²SCAN": -7.66, "PBEsol": -7.09}, "core's_part_of_a_in_HSE06_MHz": 0.53, "axial_b_MHz": {"HSE06": -1.01, "DD-PBE0": -1.0, "r²SCAN": -1.03, "PBEsol": -0.91}, "principal_values_in_HSE06_MHz": [-8.87, -5.93, -5.78], "axis_of_b_in_HSE06": "0.54 -0.50 0.68", "quadrupole_coupling_eQVzz/h_MHz": {"HSE06": 1.86, "DD-PBE0": 1.8, "r²SCAN": 1.67, "PBEsol": 1.44}, "η_in_HSE06": 0.39}, {"nucleus": "¹⁷O", "count": 1, "place_Å": "-1.75 1.06 -0.13", "from_the_nearest_atom_with_the_most_spin_Å": 2.05, "neighbours": "2 Zr at 1.97 to 2.09 Å and 1 V at 2.05 Å", "spin_on_each_atom": {"HSE06": 0.038, "DD-PBE0": 0.039, "r²SCAN": 0.038, "PBEsol": 0.039}, "spin_in_its_sphere_in_HSE06": {"s": -0.001, "p": -0.005}, "isotropic_a_MHz": {"HSE06": 3.13, "DD-PBE0": 3.03, "r²SCAN": 1.45, "PBEsol": 3.58}, "core's_part_of_a_in_HSE06_MHz": -0.15, "axial_b_MHz": {"HSE06": -0.67, "DD-PBE0": -0.7, "r²SCAN": -0.76, "PBEsol": -0.91}, "principal_values_in_HSE06_MHz": [4.03, 3.56, 1.79], "axis_of_b_in_HSE06": "-0.28 0.75 0.60", "quadrupole_coupling_eQVzz/h_MHz": {"HSE06": 0.34, "DD-PBE0": 0.33, "r²SCAN": 0.33, "PBEsol": 0.42}, "η_in_HSE06": 0.69}, {"nucleus": "¹⁷O", "count": 1, "place_Å": "-1.11 -1.61 0.94", "from_the_nearest_atom_with_the_most_spin_Å": 2.17, "neighbours": "2 Zr at 1.99 to 2.08 Å and 1 V at 2.17 Å", "spin_on_each_atom": {"HSE06": 0.029, "DD-PBE0": 0.03, "r²SCAN": 0.029, "PBEsol": 0.03}, "spin_in_its_sphere_in_HSE06": {"s": -0.001, "p": -0.005}, "isotropic_a_MHz": {"HSE06": 2.87, "DD-PBE0": 2.76, "r²SCAN": 1.15, "PBEsol": 3.12}, "core's_part_of_a_in_HSE06_MHz": -0.15, "axial_b_MHz": {"HSE06": -0.15, "DD-PBE0": -0.15, "r²SCAN": -0.14, "PBEsol": -0.28}, "principal_values_in_HSE06_MHz": [3.12, 2.92, 2.57], "axis_of_b_in_HSE06": "-0.24 0.40 0.88", "quadrupole_coupling_eQVzz/h_MHz": {"HSE06": -0.86, "DD-PBE0": -0.89, "r²SCAN": -0.9, "PBEsol": -1.21}, "η_in_HSE06": 0.45}, {"nucleus": "¹⁷O", "count": 1, "place_Å": "-0.74 -0.79 -1.79", "from_the_nearest_atom_with_the_most_spin_Å": 2.09, "neighbours": "2 Zr at 2.00 to 2.03 Å and 1 V at 2.09 Å", "spin_on_each_atom": {"HSE06": 0.032, "DD-PBE0": 0.033, "r²SCAN": 0.033, "PBEsol": 0.034}, "spin_in_its_sphere_in_HSE06": {"s": -0.001, "p": -0.001}, "isotropic_a_MHz": {"HSE06": 1.7, "DD-PBE0": 1.6, "r²SCAN": 0.17, "PBEsol": 1.83}, "core's_part_of_a_in_HSE06_MHz": 0.07, "axial_b_MHz": {"HSE06": 0.5, "DD-PBE0": 0.52, "r²SCAN": 0.45, "PBEsol": 0.81}, "principal_values_in_HSE06_MHz": [2.7, 1.51, 0.87], "axis_of_b_in_HSE06": "0.38 0.15 0.91", "quadrupole_coupling_eQVzz/h_MHz": {"HSE06": -0.56, "DD-PBE0": -0.53, "r²SCAN": -0.46, "PBEsol": -0.72}, "η_in_HSE06": 0.21}, {"nucleus": "¹⁷O", "count": 1, "place_Å": "1.20 1.52 -1.06", "from_the_nearest_atom_with_the_most_spin_Å": 2.21, "neighbours": "3 Zr at 2.11 to 2.21 Å and 1 V at 2.21 Å", "spin_on_each_atom": {"HSE06": 0.03, "DD-PBE0": 0.031, "r²SCAN": 0.031, "PBEsol": 0.032}, "spin_in_its_sphere_in_HSE06": {"s": -0.001, "p": 0.001}, "isotropic_a_MHz": {"HSE06": 1.66, "DD-PBE0": 1.59, "r²SCAN": 0.11, "PBEsol": 2.02}, "core's_part_of_a_in_HSE06_MHz": 0.14, "axial_b_MHz": {"HSE06": 0.29, "DD-PBE0": 0.31, "r²SCAN": 0.31, "PBEsol": 0.5}, "principal_values_in_HSE06_MHz": [2.24, 1.54, 1.18], "axis_of_b_in_HSE06": "0.91 0.26 -0.33", "quadrupole_coupling_eQVzz/h_MHz": {"HSE06": -0.82, "DD-PBE0": -0.87, "r²SCAN": -0.98, "PBEsol": -1.17}, "η_in_HSE06": 0.43}, {"nucleus": "¹⁷O", "count": 1, "place_Å": "1.70 -1.24 -0.83", "from_the_nearest_atom_with_the_most_spin_Å": 2.26, "neighbours": "3 Zr at 2.10 to 2.23 Å and 1 V at 2.26 Å", "spin_on_each_atom": {"HSE06": 0.031, "DD-PBE0": 0.032, "r²SCAN": 0.033, "PBEsol": 0.036}, "spin_in_its_sphere_in_HSE06": {"p": 0.004}, "isotropic_a_MHz": {"HSE06": -1.54, "DD-PBE0": -1.61, "r²SCAN": -2.99, "PBEsol": -1.46}, "core's_part_of_a_in_HSE06_MHz": 0.24, "axial_b_MHz": {"HSE06": 0.58, "DD-PBE0": 0.59, "r²SCAN": 0.59, "PBEsol": 0.72}, "principal_values_in_HSE06_MHz": [-2.22, -2.03, -0.38], "axis_of_b_in_HSE06": "-0.18 0.36 0.92", "quadrupole_coupling_eQVzz/h_MHz": {"HSE06": 0.42, "DD-PBE0": 0.41, "r²SCAN": 0.43, "PBEsol": 0.46}, "η_in_HSE06": 0.39}, {"nucleus": "⁹¹Zr", "count": 1, "place_Å": "-2.40 0.36 -1.99", "from_the_nearest_atom_with_the_most_spin_Å": 3.14, "neighbours": "7 O at 2.03 to 2.28 Å", "spin_on_each_atom": {"HSE06": 0.005, "DD-PBE0": 0.006, "r²SCAN": 0.01, "PBEsol": 0.019}, "spin_in_its_sphere_in_HSE06": {"s": 0.001, "d": 0.003}, "isotropic_a_MHz": {"HSE06": -1.7, "DD-PBE0": -1.63, "r²SCAN": -1.12, "PBEsol": -1.7}, "axial_b_MHz": {"HSE06": -0.17, "DD-PBE0": -0.17, "r²SCAN": -0.17, "PBEsol": -0.23}, "principal_values_in_HSE06_MHz": [-2.05, -1.59, -1.47], "axis_of_b_in_HSE06": "0.92 -0.03 0.38", "quadrupole_coupling_eQVzz/h_MHz": {"HSE06": -24.5, "DD-PBE0": -24.4, "r²SCAN": -23.9, "PBEsol": -23.7}, "η_in_HSE06": 0.35}], "agreement_between_methods": {"about": "Each is against HSE06. The overlap is 1 − Σ|s − s′|/Σ(|s| + |s′|) over all atoms, and is 1 where their spins are the same. The counts and the mean are over the shells above that have a principal value of 5 MHz or more in HSE06, and the mean is of the changes' sizes, in the principal value whose axis lies nearest to that of HSE06's largest. DD-PBE0 has nearly HSE06's share of exact exchange in this host, so their agreement is little test.", "DD-PBE0": {"overlap_of_the_atoms'_spins": 0.99, "shells_with_the_same_sign_of_a": "2 of 2", "same_strongest_shell": true, "mean_change_in_the_largest_principal_value_percent": 2}, "r²SCAN": {"overlap_of_the_atoms'_spins": 0.97, "shells_with_the_same_sign_of_a": "2 of 2", "same_strongest_shell": true, "mean_change_in_the_largest_principal_value_percent": 15}, "PBEsol": {"overlap_of_the_atoms'_spins": 0.93, "shells_with_the_same_sign_of_a": "2 of 2", "same_strongest_shell": true, "mean_change_in_the_largest_principal_value_percent": 10}}, "host_crystal": {"space_group": "P2_1/c", "primitive_cell_Å": ["5.1534 0.0000 -0.0098", "0.0000 5.2249 0.0000", "-0.8617 0.0000 5.2606"], "supercell_matrix": [[-1, -2, -1], [1, -2, 1], [-2, 1, 1]], "nearest_image_Å": 12.5}, "run_times": ["a rough start in PBEsol or PBEsol+U, an HSE06 relaxation, and the couplings in HSE06 and then in the three other methods, in VASP (144 atoms): 10,028 s on 16 vCPUs (AMD EPYC)."]}